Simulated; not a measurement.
{"property": "core-level binding energies and their shifts (XPS)", "surface": "bare Ir(111)", "species": "Mo(CO)6 (hexacarbonylmolybdenum), after a reaction on the surface. It is split into C4MoO4 (bonded to the surface's Ir) and 2 × CO (bonded to the surface's Ir). Within the adsorbate 2 Mo–C bonds opened.", "structure_from": "r²SCAN+rVV10 in our DFT code relaxed it, after a search with a learned potential. That search was for the whole adsorbate and met this product on the way, so other products may lie lower, and the barrier to it wasn't calculated. In that functional it lies at -4.76 eV from the clean slab and the free adsorbate.", "series": ["Core levels of the products of the adsorption of the metal carbonyls on bare Ir(111), changing the metal", "Core levels of the products of the adsorption of compounds of Mo on bare Ir(111), changing the ligands", "Core levels of the products of the adsorption of Mo(CO)6 on the close-packed faces of bare metals, changing the metal"], "slab": "The slab was cut from the bulk crystal, with 4 atomic layers. The lowest 2 are held at the bulk's places. Here its cell has 64 Ir, Mo, 6 C and 6 O in all, on 1.02 nm², which makes 0.98 of the added species per nm².", "definition": "A binding energy is the energy that takes one electron out of that atom's core shell, with the other electrons relaxed and the nuclei held, as in the main line of an X-ray photoelectron spectrum (XPS). It counts from the Fermi level. For a shift from a gas, the clean face's work function is added. A shift is this line less the other, so that a positive one is a higher binding energy. Its initial-state part is the change in the depth of the shell's Kohn–Sham level without a hole, and its final-state part is the rest, which is negative where the hole is better screened. Satellites, multiplets and vibrations are left out.", "method": "Plane-wave PAW DFT in VASP 6.6.1, in r²SCAN, RPBE and PBEsol, all on that one structure, with a cutoff of 450 eV, real-space projectors, Gaussian smearing of 0.15 eV, a shifted 3×3 mesh, and the Coulomb kernel cut off across the vacuum. The PAW files are Ir, Mo_sv, C and O. Each energy is the difference of two self-consistent total energies, with and without the hole (ΔSCF). The hole is spherical and has no spin, and the rest of the core is frozen. The runs have no spin. The electron goes to the Fermi level. Our own classical correction, for a charge and its mirror image with the calculated dipole, takes out the repulsion of the hole's periodic images. Charges are Bader's, from critic2, and count the hole's own. They're only a rough guide to a shift, since a hole makes its atom's basin swell, and the border between two atoms of one element moves easily. So a species' gain of Bader electrons overstates what the hole draws from the slab, most of all where its atom is bonded to the surface. A bond here is a distance within about 0.4 Å of the sum of two covalent radii.", "scale": "The calculation gives only differences, so each functional is made to match one measured line of each element, which no shift depends on: Mo 3d5/2 at 227.9 eV from the Fermi level in molybdenum (as given by the X-Ray Data Booklet); C 1s at 290.84 eV in CH4 gas (as given by Wang and Chong, 2025); O 1s at 539.9 eV in H2O gas (as given by Ozaki et al., 2016); Ir 4f7/2 at 60.8 eV from the Fermi level in iridium (as given by the X-Ray Data Booklet).", "known_errors": "Our lab check was on faces of metals, clean and with atoms or small molecules. r²SCAN missed 19 measured shifts of the substrate's own top atoms by 0.07 eV on average, or 20% of their mean size (RPBE by 0.06 eV and PBEsol by 0.06 eV), and by 0.1 at most, and had the right sign in 15 of the 15 of 0.2 eV or more. It missed 34 binding energies by 0.20 eV on average, or 0.05% (RPBE by 0.26 eV and PBEsol by 0.27 eV), and by 0.7 at most. In a change of those from one species or surface to another it missed by 0.29 eV, or 23% of the changes' mean size. That met our own marks. It had no case like this one, with such a species on this sort of substrate, so these values' errors may be larger. A transition metal's own line in a compound is less sure: r²SCAN missed 6 measured shifts of Ti, Cr, Fe and Co between gases by 0.45 eV on average, or 18% (HSE06 by 0.30 eV). The scale of Mo is set in a metallic crystal, and carries over to other materials less well. On such scales r²SCAN's binding energies of gases were off from measurements by -0.1 to +0.1 eV for Sn, -1.2 to -0.3 eV for Ti, -1.1 to -0.3 eV for Cr, +0.3 to +0.4 eV for Fe and +0.2 to +0.9 eV for Co (at most 0.3%), and no other element was tested. A distance between such a line and another element's has that error too, and shifts between like compounds should be surer. On the molecules by which we chose the PAW files, r²SCAN's shifts differed on average from those of all-electron PySCF, whose whole core relaxes, by 0.17 eV for Mo (3%; 4 molecules; 0.04 eV in the final-state part alone), 0.05 eV for C (1%; 10 molecules; 0.03 eV in the final-state part alone) and 0.03 eV for O (2%; 8 molecules; 0.05 eV in the final-state part alone). No all-electron calculation has tested the frozen core of Ir. In tests on Al, Cu or Ru, a line moved by 0.02 eV on average and 0.07 at most with the holes twice as far apart, at the same coverage (6 holes, in PBEsol); by 0.01 eV on average and 0.02 at most with a finer k-mesh (6 holes, in PBEsol); by 0.04 eV on average and 0.14 at most with a cutoff of 600 eV and exact projectors (6 holes, in r²SCAN). At the top of a tall species the holes' distance moved one by 0.11 eV. No thicker slab of a metal was tested. No shift of a surface species from a free molecule was checked against measurements, and such a one also has the error of the face's vacuum level. The lines are for this coverage, and include the field of the species in the other cells. In three PBEsol tests outside metals, a quarter of the coverage moved a line by 0.14 to 0.37 eV, or 14 to 27% of the species' change to the vacuum level. A line also depends on its structure: bonds 0.02 Å shorter moved one molecule's Hf 4f by 0.22 eV.", "substrate": {"about": "Its own lines are of a hole in a supercell of 64 atoms of the bulk crystal, at the slab's calculated lattice. The scales' crystals have lattices of their own, so even a pure metal's line can differ a little from the one that sets its scale.", "binding_energy_eV": {"Ir 4f7/2": {"r²SCAN": 60.81, "RPBE": 60.81, "PBEsol": 60.81}}, "clean_face's_work_function_eV": {"r²SCAN": 5.56, "RPBE": 5.35, "PBEsol": 5.64}, "work_function_with_the_species_in_r²SCAN_eV": 5.85}, "lines": [{"line": "Mo 3d5/2", "atom": "Mo1", "which_is": "Mo in C4MoO4, bonded to 4 C, and to 3 Ir of the surface", "atoms_like_it_with_itself": 1, "bond_lengths_ang": {"C": [1.97, 2.03, 2.04, 2.14], "surface Ir": [2.62, 2.71, 2.85]}, "height_over_the_clean_face's_outermost_heavy_atom_ang": 2.3, "binding_energy_eV": {"r²SCAN": 227.52, "RPBE": 227.53, "PBEsol": 227.49}, "shifts": [{"from": "free Mo(CO)6's Mo bonded to 6 C", "eV": {"r²SCAN": -1.76, "RPBE": -1.82, "PBEsol": -1.66}, "initial-state_part_in_r²SCAN_eV": 0.79, "final-state_part_in_r²SCAN_eV": -2.55}], "in_r²SCAN": {"bader_charge_without_and_with_the_hole_e": [1.3, 0.92], "species'_gain_of_bader_electrons_with_the_hole": 1.03, "correction_for_the_hole's_images_already_included_eV": -0.01}}, {"line": "C 1s", "atom": "C2", "which_is": "C in CO, bonded to O, and to Ir of the surface", "atoms_like_it_with_itself": 2, "bond_lengths_ang": {"O": [1.15], "surface Ir": [1.84]}, "height_over_the_clean_face's_outermost_heavy_atom_ang": 2.0, "binding_energy_eV": {"r²SCAN": 286.11, "RPBE": 285.93, "PBEsol": 286.13}, "shifts": [{"from": "free Mo(CO)6's C bonded to O and Mo", "eV": {"r²SCAN": -1.72, "RPBE": -1.78, "PBEsol": -1.63}, "initial-state_part_in_r²SCAN_eV": 0.63, "final-state_part_in_r²SCAN_eV": -2.35}], "in_r²SCAN": {"bader_charge_without_and_with_the_hole_e": [1.0, 0.32], "species'_gain_of_bader_electrons_with_the_hole": 1.13, "range_of_the_like_atoms'_initial-state_shifts_from_this_one_eV": [0.0, 0.12], "correction_for_the_hole's_images_already_included_eV": 0.0}}, {"line": "O 1s", "atom": "O3", "which_is": "O in C4MoO4, bonded to C", "atoms_like_it_with_itself": 2, "bond_lengths_ang": {"C": [1.17]}, "height_over_the_clean_face's_outermost_heavy_atom_ang": 2.8, "binding_energy_eV": {"r²SCAN": 530.86, "RPBE": 530.86, "PBEsol": 530.94}, "shifts": [{"from": "free Mo(CO)6's O bonded to C", "eV": {"r²SCAN": -3.36, "RPBE": -3.36, "PBEsol": -3.21}, "initial-state_part_in_r²SCAN_eV": -0.74, "final-state_part_in_r²SCAN_eV": -2.62}], "in_r²SCAN": {"bader_charge_without_and_with_the_hole_e": [-1.14, -0.74], "species'_gain_of_bader_electrons_with_the_hole": 0.85, "range_of_the_like_atoms'_initial-state_shifts_from_this_one_eV": [0.0, 0.32], "correction_for_the_hole's_images_already_included_eV": -0.01}}, {"line": "O 1s", "atom": "O4", "which_is": "O in C4MoO4, bonded to C", "atoms_like_it_with_itself": 2, "bond_lengths_ang": {"C": [1.14]}, "height_over_the_clean_face's_outermost_heavy_atom_ang": 3.6, "binding_energy_eV": {"r²SCAN": 531.97, "RPBE": 531.93, "PBEsol": 532.0}, "shifts": [{"from": "free Mo(CO)6's O bonded to C", "eV": {"r²SCAN": -2.25, "RPBE": -2.28, "PBEsol": -2.15}, "initial-state_part_in_r²SCAN_eV": 0.04, "final-state_part_in_r²SCAN_eV": -2.29}], "in_r²SCAN": {"bader_charge_without_and_with_the_hole_e": [-1.13, -0.72], "species'_gain_of_bader_electrons_with_the_hole": 0.87, "range_of_the_like_atoms'_initial-state_shifts_from_this_one_eV": [0.0, 0.23], "correction_for_the_hole's_images_already_included_eV": -0.01}}, {"line": "C 1s", "atom": "C5", "which_is": "C in C4MoO4, bonded to O and Mo, and to Ir of the surface", "atoms_like_it_with_itself": 1, "bond_lengths_ang": {"O": [1.17], "Mo": [2.14], "surface Ir": [2.07]}, "height_over_the_clean_face's_outermost_heavy_atom_ang": 2.2, "binding_energy_eV": {"r²SCAN": 285.38, "RPBE": 285.3, "PBEsol": 285.5}, "shifts": [{"from": "free Mo(CO)6's C bonded to O and Mo", "eV": {"r²SCAN": -2.45, "RPBE": -2.41, "PBEsol": -2.26}, "initial-state_part_in_r²SCAN_eV": 0.31, "final-state_part_in_r²SCAN_eV": -2.76}], "in_r²SCAN": {"bader_charge_without_and_with_the_hole_e": [0.77, 0.11], "species'_gain_of_bader_electrons_with_the_hole": 1.01, "correction_for_the_hole's_images_already_included_eV": 0.0}}, {"line": "C 1s", "atom": "C6", "which_is": "C in C4MoO4, bonded to O and Mo", "atoms_like_it_with_itself": 3, "bond_lengths_ang": {"O": [1.14], "Mo": [2.04]}, "height_over_the_clean_face's_outermost_heavy_atom_ang": 3.0, "binding_energy_eV": {"r²SCAN": 285.56, "RPBE": 285.41, "PBEsol": 285.6}, "shifts": [{"from": "free Mo(CO)6's C bonded to O and Mo", "eV": {"r²SCAN": -2.27, "RPBE": -2.3, "PBEsol": -2.15}, "initial-state_part_in_r²SCAN_eV": 0.19, "final-state_part_in_r²SCAN_eV": -2.46}], "in_r²SCAN": {"bader_charge_without_and_with_the_hole_e": [0.89, 0.27], "species'_gain_of_bader_electrons_with_the_hole": 0.91, "range_of_the_like_atoms'_initial-state_shifts_from_this_one_eV": [-0.19, 0.12], "correction_for_the_hole's_images_already_included_eV": 0.0}}, {"line": "O 1s", "atom": "O7", "which_is": "O in CO, bonded to C", "atoms_like_it_with_itself": 2, "bond_lengths_ang": {"C": [1.15]}, "height_over_the_clean_face's_outermost_heavy_atom_ang": 3.2, "binding_energy_eV": {"r²SCAN": 532.03, "RPBE": 532.0, "PBEsol": 532.08}, "shifts": [{"from": "free Mo(CO)6's O bonded to C", "eV": {"r²SCAN": -2.19, "RPBE": -2.21, "PBEsol": -2.07}, "initial-state_part_in_r²SCAN_eV": -0.11, "final-state_part_in_r²SCAN_eV": -2.08}], "in_r²SCAN": {"bader_charge_without_and_with_the_hole_e": [-1.1, -0.69], "species'_gain_of_bader_electrons_with_the_hole": 0.98, "range_of_the_like_atoms'_initial-state_shifts_from_this_one_eV": [0.0, 0.06], "correction_for_the_hole's_images_already_included_eV": -0.01}}, {"line": "Ir 4f7/2", "atom": "Ir8", "which_is": "surface Ir bonded to 9 Ir, and to C and Mo of the species", "atoms_like_it_with_itself": 1, "bond_lengths_ang": {"Ir": "2.69 to 2.82", "species C": [2.07], "species Mo": [2.71]}, "height_over_the_clean_face's_outermost_heavy_atom_ang": 0.2, "binding_energy_eV": {"r²SCAN": 60.64, "RPBE": 60.64, "PBEsol": 60.64}, "shifts": [{"from": "the substrate's own line", "eV": {"r²SCAN": -0.17, "RPBE": -0.16, "PBEsol": -0.17}, "initial-state_part_in_r²SCAN_eV": -0.36, "final-state_part_in_r²SCAN_eV": 0.19}], "in_r²SCAN": {"bader_charge_without_and_with_the_hole_e": [-0.06, -0.2], "correction_for_the_hole's_images_already_included_eV": 0.0}}, {"line": "Ir 4f7/2", "atom": "Ir9", "which_is": "surface Ir bonded to 9 Ir, and to Mo of the species", "atoms_like_it_with_itself": 2, "bond_lengths_ang": {"Ir": "2.68 to 2.75", "species Mo": [2.85]}, "height_over_the_clean_face's_outermost_heavy_atom_ang": 0.0, "binding_energy_eV": {"r²SCAN": 60.38, "RPBE": 60.39, "PBEsol": 60.4}, "shifts": [{"from": "the substrate's own line", "eV": {"r²SCAN": -0.43, "RPBE": -0.42, "PBEsol": -0.41}, "initial-state_part_in_r²SCAN_eV": -0.45, "final-state_part_in_r²SCAN_eV": 0.02}], "in_r²SCAN": {"bader_charge_without_and_with_the_hole_e": [-0.11, -0.27], "correction_for_the_hole's_images_already_included_eV": 0.0}}, {"line": "Ir 4f7/2", "atom": "Ir10", "which_is": "surface Ir bonded to 9 Ir, and to C of the species", "atoms_like_it_with_itself": 2, "bond_lengths_ang": {"Ir": "2.72 to 2.90", "species C": [1.83]}, "height_over_the_clean_face's_outermost_heavy_atom_ang": 0.3, "binding_energy_eV": {"r²SCAN": 61.04, "RPBE": 60.99, "PBEsol": 60.97}, "shifts": [{"from": "the substrate's own line", "eV": {"r²SCAN": 0.23, "RPBE": 0.18, "PBEsol": 0.16}, "initial-state_part_in_r²SCAN_eV": -0.1, "final-state_part_in_r²SCAN_eV": 0.33}], "in_r²SCAN": {"bader_charge_without_and_with_the_hole_e": [0.08, -0.07], "correction_for_the_hole's_images_already_included_eV": 0.0}}], "agreement_of_the_functionals": {"shifts_whose_sign_they_agree_on": 10, "shifts_whose_sign_they_disagree_on": 0, "their_mean_span": "0.12 eV, or 7% of the shifts' mean size"}, "clean_face's_top_atoms'_binding_energies_in_r²SCAN_eV": ["Ir bonded to 9 Ir, 0.0 Å deep: 60.34", "Ir bonded to 12 Ir, 2.2 Å deep: 60.96"], "structure": {"about": "In Å, with z along the outward normal. The atoms with lines are numbered, and the rest of the species and the slab's nearest atoms follow.", "cell_ang": [[10.844, 0.0, 0.0], [-5.422, 9.391, 0.0], [0.0, 0.0, 22.0]], "atoms": ["Mo1 0.00 0.00 0.00", "C2 4.33 0.94 -0.23", "O3 -2.23 2.22 0.51", "O4 1.95 -2.15 1.28", "C5 -1.53 1.49 -0.09", "C6 1.26 -1.39 0.78", "O7 4.47 0.85 0.90", "Ir8 -1.29 1.10 -2.12", "Ir9 1.43 1.05 -2.23", "Ir10 -2.64 -1.33 -1.98", "C -0.77 -0.04 1.88", "O -1.22 -0.03 2.92", "C 1.21 1.41 0.63", "O 1.85 2.27 1.06", "C -2.96 -1.51 -0.19", "O -3.21 -1.64 0.93", "Ir 4.16 1.04 -2.06", "Ir 0.13 -1.34 -2.25", "Ir 0.09 1.81 -4.43", "Ir -2.64 3.42 -2.29", "Ir 1.44 -0.52 -4.44", "Ir 2.81 1.81 -4.42", "Ir -3.98 1.06 -2.29", "Ir 0.09 3.42 -2.29", "Ir -3.99 -3.67 -2.29", "Ir -5.35 -1.34 -2.28", "Ir 2.79 3.41 -2.28", "Ir -1.25 -3.67 -2.28", "Ir 2.81 -1.34 -2.28", "Ir -2.62 1.80 -4.44", "Ir -1.27 -0.54 -4.40", "Ir -2.62 -2.86 -4.44", "Ir -3.96 -0.53 -4.44", "Ir 0.09 -5.98 -2.29"]}, "run_times": ["the ground state of a slab in VASP, in PBEsol and then RPBE and then r²SCAN (77 atoms): 3,919 s on 16 vCPUs (AMD EPYC).", "a core hole of a slab in VASP, in PBEsol and then RPBE and then r²SCAN, 10 runs (77 atoms): 1,781 to 3,206 s each on 16 vCPUs (AMD EPYC, Intel Xeon)."]}